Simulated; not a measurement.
{"material": "amorphous Ga₀.₆Pr₀.₄O₀.₉₁N₀.₃₉ on GaN", "family": "amorphous insulators on GaN and silicon carbide", "design": {"channel": "GaN", "host": "Ga", "guest": "Pr", "share": 0.4, "nitrogen": 0.3}, "what": "one cell of amorphous Ga₀.₆Pr₀.₄O₀.₉₁N₀.₃₉", "formula": "Ga30Pr20N20O45", "method": "Quenched from the melt with the learned potential PET-MAD, which also gave the vibrations, and relaxed with its cell in r²SCAN (our DFT code). The gap with vibrations is from one snapshot, so its difference from the gap at rest is noisy. A gap is at Γ. It passes over one filled level for every 20 anions, and up to as many empty ones that are spread over fewer than ten atoms. The optical permittivity is from r²SCAN in VASP.", "check_against_measurements": {"summary": "Barriers for holes were compared with 18 photoemission values from three groups, mostly of simple oxides on GaN. A change of insulator within one group's values was 0.63 eV off, against 1.03 eV for predicting no change, but among the metal oxides alone it was hardly better than predicting no change. Barriers for electrons failed the same check (1.6 eV off, no better than no change), and oxynitrides, the interface's own dipole and the other properties are unchecked.", "properties": {"barrier for holes": {"bar": "missed, with an error in a change of 0.63 eV, where 0.5 was allowed and predicting no change gives 1.03", "least_change_taken_as_resolved": "0.65 eV"}}, "failed": {"barrier for electrons": "an error in a change of 1.63 eV, against a bar of 0.50 and 1.60 for predicting no change"}}, "known_limit": "Against 12 measured cases on GaN and SiC, ten of this method's conduction edges were within about 0.8 eV, as often high as low. MgO's was about 3 eV too low, and that of an oxide of Al and Ti 1.5 eV too high. So a change in the barrier for electrons between insulators was no better than predicting none. Where our DFT code holds a lanthanide's 4f shell in the core, it uses pslibrary's PAW files with an added f projector. That projector was set by agreement with VASP, so a repeat in VASP isn't wholly independent.", "caveats": ["The learned potential treated Pr as La. DFT has Pr with its 4f shell in the core, so the edges leave out any 4f levels.", "By our own rule, a cell is partly crystallised if its cations' strongest Bragg peak is over half a perfect crystal's. Glassy ones have 0.15 to 0.4 of it, and some lie between.", "The hybrid's gaps of these glasses can miss those of real films by about 2 eV either way. Silica's is 9.9 eV against a measured 8.9 (Afanas'ev and Stesmans, 2000), and MgO's barriers on GaN are 2.3 eV for holes and 0.1 for electrons, against a measured 1.2 and 2.8 (Supardan and colleagues, 2019)."], "quench_ps": 13.8, "partly_crystallised": false, "density_g_cm3": 5.827, "optical_permittivity_zz": 4.448, "gap_ev": {"r2scan": 2.524, "hse06": 3.382, "dielectric_dependent_pbe0": 3.899, "dielectric_dependent_pbe0_with_vibrations": 3.662}, "cations": {"Ga": {"anions_around": 3.933, "median_bond_angstrom": 1.893}, "Pr": {"anions_around": 6.75, "median_bond_angstrom": 2.502}}, "largest_force_left_ev_angstrom": 0.045, "structure_from_learned_potential": {"lattice_angstrom": [[11.971, 0.0, 0.0], [0.0, 11.971, 0.0], [0.0, 0.0, 11.971]], "sites_fractional": [["N", 0.3747, 0.1923, 0.8924], ["Pr", 0.9124, 0.8551, 0.1817], ["Pr", 0.3783, 0.5758, 0.6987], ["O", 0.4086, 0.4494, 0.8497], ["Pr", 0.5561, 0.287, 0.8309], ["N", 0.6349, 0.0434, 0.4818], ["Pr", 0.9041, 0.1618, 0.3302], ["Ga", 0.6412, 0.7154, 0.2345], ["O", 0.3745, 0.6773, 0.1551], ["N", 0.5617, 0.4383, 0.4121], ["N", 0.8546, 0.4915, 0.0694], ["O", 0.7985, 0.5357, 0.5983], ["O", 0.9559, 0.6736, 0.6549], ["O", 0.4609, 0.4231, 0.1471], ["N", 0.6144, 0.8282, 0.1265], ["Pr", 0.7057, 0.7242, 0.6776], ["Pr", 0.0787, 0.1387, 0.0413], ["O", 0.5395, 0.0337, 0.2354], ["O", 0.2815, 0.3713, 0.3757], ["Pr", 0.4183, 0.3217, 0.529], ["Ga", 0.2289, 0.6637, 0.1012], ["Ga", 0.8769, 0.609, 0.9585], ["Ga", 0.6714, 0.7325, 0.0127], ["Pr", 0.2431, 0.1344, 0.3607], ["Ga", 0.4579, 0.7409, 0.4839], ["O", 0.3261, 0.648, 0.4842], ["Ga", 0.7037, 0.9853, 0.7784], ["Ga", 0.6452, 0.5349, 0.8354], ["Ga", 0.759, 0.1278, 0.0158], ["Pr", 0.6513, 0.3817, 0.1303], ["N", 0.0856, 0.3697, 0.0042], ["O", 0.9912, 0.4026, 0.6921], ["O", 0.7935, 0.8147, 0.526], ["O", 0.6134, 0.4392, 0.9483], ["N", 0.0107, 0.5954, 0.8625], ["Ga", 0.8791, 0.8764, 0.9032], ["O", 0.7948, 0.5733, 0.8213], ["O", 0.1298, 0.9827, 0.4998], ["O", 0.1891, 0.5668, 0.2192], ["Pr", 0.1366, 0.364, 0.2293], ["N", 0.0289, 0.8588, 0.8241], ["Ga", 0.6935, 0.3471, 0.3911], ["N", 0.1801, 0.8049, 0.0716], ["O", 0.0547, 0.5165, 0.4158], ["Ga", 0.7475, 0.9406, 0.4447], ["N", 0.3552, 0.7976, 0.8661], ["N", 0.1996, 0.7253, 0.681], ["O", 0.8742, 0.2261, 0.9728], ["Pr", 0.4574, 0.0188, 0.5962], ["Ga", 0.6257, 0.5731, 0.3926], ["Ga", 0.0925, 0.6309, 0.3175], ["Ga", 0.9332, 0.3546, 0.0506], ["N", 0.7555, 0.2923, 0.524], ["O", 0.7702, 0.0083, 0.9169], ["O", 0.2099, 0.9958, 0.9604], ["Ga", 0.9179, 0.5336, 0.7245], ["O", 0.5441, 0.2016, 0.6444], ["Ga", 0.2597, 0.8522, 0.7511], ["Ga", 0.5711, 0.1202, 0.359], ["O", 0.5183, 0.7047, 0.6196], ["O", 0.2413, 0.5612, 0.9832], ["Pr", 0.1225, 0.3692, 0.5367], ["Pr", 0.4191, 0.1467, 0.0818], ["N", 0.2684, 0.0017, 0.7133], ["O", 0.8746, 0.0283, 0.4652], ["Ga", 0.1216, 0.9105, 0.3621], ["Ga", 0.2635, 0.0904, 0.845], ["O", 0.7766, 0.0907, 0.6902], ["O", 0.809, 0.8676, 0.7588], ["O", 0.2506, 0.194, 0.5555], ["O", 0.6213, 0.2024, 0.0148], ["O", 0.7529, 0.8917, 0.2999], ["Pr", 0.9447, 0.9471, 0.6198], ["O", 0.073, 0.2456, 0.3795], ["Ga", 0.0956, 0.8783, 0.963], ["O", 0.6307, 0.6064, 0.1127], ["Pr", 0.8984, 0.6457, 0.4644], ["O", 0.0254, 0.1222, 0.6507], ["O", 0.253, 0.9523, 0.2943], ["Pr", 0.3879, 0.5242, 0.3012], ["O", 0.5909, 0.4764, 0.699], ["O", 0.7992, 0.4034, 0.285], ["O", 0.0192, 0.9891, 0.2726], ["Pr", 0.9177, 0.2342, 0.7687], ["N", 0.7511, 0.6329, 0.3206], ["Ga", 0.8409, 0.5439, 0.2198], ["O", 0.9584, 0.6552, 0.2426], ["N", 0.8306, 0.755, 0.9996], ["Ga", 0.0588, 0.7162, 0.7652], ["N", 0.284, 0.418, 0.6456], ["Ga", 0.721, 0.4034, 0.6323], ["O", 0.2341, 0.2, 0.1636], ["O", 0.7853, 0.0564, 0.1502], ["O", 0.4318, 0.1575, 0.4142], ["O", 0.4145, 0.8842, 0.4632], ["O", 0.4047, 0.9591, 0.0779], ["Ga", 0.3097, 0.8734, 0.999], ["Ga", 0.505, 0.814, 0.8269], ["Ga", 0.0999, 0.5116, 0.9526], ["Ga", 0.1983, 0.7241, 0.526], ["O", 0.6524, 0.2332, 0.2918], ["Ga", 0.6677, 0.9619, 0.1854], ["N", 0.5915, 0.6874, 0.8761], ["N", 0.5672, 0.9261, 0.7427], ["Pr", 0.2482, 0.3432, 0.8376], ["O", 0.7488, 0.3285, 0.7655], ["O", 0.9759, 0.2591, 0.1714], ["Pr", 0.4515, 0.5622, 0.0064], ["Pr", 0.4146, 0.8611, 0.2504], ["Ga", 0.169, 0.0791, 0.6163], ["O", 0.9738, 0.9579, 0.0224], ["N", 0.5255, 0.6894, 0.3496], ["Ga", 0.6888, 0.1603, 0.5787], ["N", 0.0986, 0.7595, 0.411], ["O", 0.1303, 0.1806, 0.8545]]}, "structure_after_r2scan": {"lattice_angstrom": [[12.014, 0.205, 0.13], [0.205, 11.596, 0.138], [0.13, 0.138, 12.096]], "sites_fractional": [["N", 0.3724, 0.199, 0.891], ["Pr", 0.9155, 0.8661, 0.1763], ["Pr", 0.3739, 0.5846, 0.6893], ["O", 0.412, 0.4597, 0.8435], ["Pr", 0.5518, 0.2939, 0.8268], ["N", 0.6391, 0.0438, 0.4814], ["Pr", 0.9058, 0.1736, 0.3406], ["Ga", 0.6381, 0.7124, 0.2339], ["O", 0.371, 0.684, 0.1497], ["N", 0.5536, 0.4375, 0.4149], ["N", 0.8509, 0.4926, 0.0723], ["O", 0.8066, 0.5377, 0.6027], ["O", 0.9694, 0.674, 0.6511], ["O", 0.4609, 0.4179, 0.1438], ["N", 0.6071, 0.8299, 0.1254], ["Pr", 0.696, 0.7159, 0.6748], ["Pr", 0.0876, 0.1442, 0.0451], ["O", 0.5345, 0.038, 0.234], ["O", 0.2823, 0.372, 0.3763], ["Pr", 0.4151, 0.3236, 0.5237], ["Ga", 0.226, 0.6655, 0.1027], ["Ga", 0.8782, 0.6091, 0.9581], ["Ga", 0.6724, 0.7323, 0.0162], ["Pr", 0.2536, 0.1304, 0.3584], ["Ga", 0.4492, 0.7516, 0.4772], ["O", 0.315, 0.6726, 0.4844], ["Ga", 0.7016, 0.9832, 0.7727], ["Ga", 0.6552, 0.5338, 0.8399], ["Ga", 0.7643, 0.1284, 0.0095], ["Pr", 0.6555, 0.3817, 0.1277], ["N", 0.0896, 0.3694, 0.0193], ["O", 0.9943, 0.3937, 0.6936], ["O", 0.7895, 0.8081, 0.5281], ["O", 0.6117, 0.4373, 0.9481], ["N", 0.0143, 0.5915, 0.864], ["Ga", 0.8738, 0.8751, 0.899], ["O", 0.802, 0.5735, 0.8221], ["O", 0.1399, 0.9345, 0.5218], ["O", 0.1924, 0.5662, 0.2229], ["Pr", 0.134, 0.3651, 0.236], ["N", 0.0205, 0.8629, 0.8225], ["Ga", 0.6894, 0.3469, 0.3895], ["N", 0.1673, 0.8084, 0.0701], ["O", 0.0486, 0.4992, 0.4062], ["Ga", 0.7514, 0.9375, 0.439], ["N", 0.3597, 0.7907, 0.8795], ["N", 0.2042, 0.7273, 0.6885], ["O", 0.8828, 0.2267, 0.9738], ["Pr", 0.4566, 0.026, 0.5951], ["Ga", 0.6176, 0.5767, 0.4008], ["Ga", 0.0904, 0.6272, 0.3211], ["Ga", 0.9347, 0.3538, 0.0564], ["N", 0.7601, 0.2934, 0.5186], ["O", 0.7741, 0.0151, 0.9036], ["O", 0.2066, 0.9972, 0.9511], ["Ga", 0.9249, 0.5341, 0.7233], ["O", 0.5469, 0.2082, 0.642], ["Ga", 0.2681, 0.8473, 0.7629], ["Ga", 0.5717, 0.1177, 0.358], ["O", 0.5156, 0.7055, 0.6067], ["O", 0.2437, 0.559, 0.988], ["Pr", 0.1252, 0.3614, 0.5378], ["Pr", 0.4238, 0.1598, 0.0785], ["N", 0.2777, 0.9989, 0.7165], ["O", 0.8824, 0.0138, 0.4579], ["Ga", 0.1082, 0.9078, 0.3635], ["Ga", 0.2653, 0.097, 0.8406], ["O", 0.7829, 0.0816, 0.6807], ["O", 0.8012, 0.8538, 0.7601], ["O", 0.2511, 0.1775, 0.5516], ["O", 0.6234, 0.2043, 0.0114], ["O", 0.7506, 0.8881, 0.2957], ["Pr", 0.9355, 0.9317, 0.6226], ["O", 0.0793, 0.2367, 0.385], ["Ga", 0.0895, 0.8854, 0.956], ["O", 0.6285, 0.6005, 0.1161], ["Pr", 0.896, 0.6455, 0.4608], ["O", 0.0259, 0.1084, 0.645], ["O", 0.244, 0.9419, 0.3023], ["Pr", 0.3898, 0.5237, 0.2922], ["O", 0.6033, 0.4878, 0.7025], ["O", 0.7996, 0.3948, 0.2829], ["O", 0.0176, 0.9982, 0.2724], ["Pr", 0.9247, 0.2213, 0.7717], ["N", 0.7454, 0.629, 0.3257], ["Ga", 0.8401, 0.5422, 0.2233], ["O", 0.9556, 0.654, 0.2444], ["N", 0.8307, 0.758, 0.0044], ["Ga", 0.0621, 0.7159, 0.7672], ["N", 0.282, 0.4175, 0.6453], ["Ga", 0.7294, 0.4014, 0.6331], ["O", 0.2426, 0.2009, 0.1696], ["O", 0.7839, 0.0487, 0.1409], ["O", 0.4343, 0.1594, 0.4161], ["O", 0.423, 0.9044, 0.453], ["O", 0.3935, 0.9673, 0.0783], ["Ga", 0.303, 0.8753, 0.0062], ["Ga", 0.5069, 0.821, 0.8397], ["Ga", 0.1008, 0.5152, 0.9659], ["Ga", 0.1869, 0.7573, 0.5323], ["O", 0.6547, 0.2321, 0.291], ["Ga", 0.6643, 0.9619, 0.1825], ["N", 0.5973, 0.689, 0.8817], ["N", 0.5631, 0.9304, 0.7442], ["Pr", 0.2474, 0.3565, 0.8371], ["O", 0.7504, 0.3184, 0.7637], ["O", 0.977, 0.2557, 0.1768], ["Pr", 0.4521, 0.5673, 0.0003], ["Pr", 0.4148, 0.8644, 0.247], ["Ga", 0.1699, 0.0605, 0.6176], ["O", 0.9741, 0.9734, 0.0199], ["N", 0.516, 0.6919, 0.3444], ["Ga", 0.692, 0.1597, 0.5755], ["N", 0.0812, 0.7537, 0.4151], ["O", 0.1293, 0.1908, 0.8487]]}, "run_times": ["r²SCAN and HSE06 on the channel's crystal in our DFT code (4 atoms): 11 s on 16 vCPUs (Intel Xeon).", "melt, quench and vibrations of the glass with PET-MAD, 6 runs (115 atoms): 2,279 to 2,431 s each on 4 vCPUs (AMD EPYC).", "r²SCAN relaxation of the glass in our DFT code, 6 runs (115 atoms): 299 to 989 s each on 16 vCPUs (AMD EPYC, Intel Xeon).", "levels of the glass in our DFT code, once with HSE06 and twice with dielectric-dependent PBE0, 6 runs (115 atoms): 320 to 1,504 s each on 16 vCPUs (AMD EPYC, Intel Xeon).", "melt and quench of the insulator on the channel with PET-MAD, 10 runs (291 atoms): 969 to 2,216 s each on 16 vCPUs (AMD EPYC).", "r²SCAN relaxation of the stack in our DFT code, 10 runs (381 atoms): 494 to 2,334 s each on 16 vCPUs (AMD EPYC, Intel Xeon)."]}